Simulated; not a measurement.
{"formula": "HgCd3Te4", "space_group": "I-42m", "property": "relaxed structure and formation energy", "method": {"name": "r²SCAN+rVV10", "program": "dft", "known_error": "On compounds with a large volume per atom in our tests, it missed measured formation enthalpies by 0.06 eV per atom and volumes by 1.7% on average. Its competing phases and elements may have used one too. Put on one zero, their energies agreed within 0.13 meV per atom in nine of ten, but about one magnetic run in fifty ended in another state."}, "notes": ["A learned potential took the relaxation's first steps, and DFT finished it. No distortion of lower symmetry was looked for, except any that an order of spins or orbitals brings, so the crystal may be unstable against one.", "The values with spin–orbit coupling rest on a further run, with no atom moved. All the others leave it out.", "The hull is built from a list of measured and predicted phases of these elements, in the same method. Most of those were relaxed by a learned potential and then loosely by DFT, which in a few left the potential's cell as it was.", "A label such as Cd1 counts that element's sites, in the structure's order.", "The formation energy is relative to solid Hg, hcp Cd and trigonal Te.", "Without spin–orbit coupling, a narrow gap in r²SCAN+rVV10 of a compound of Sb, Te, Hg or Tl can be too wide as well as too narrow.", "With spin–orbit coupling a gap in r²SCAN+rVV10 is usually too narrow, so it needn't be nearer the real one than the gap without."], "structure": {"cell": {"a": 6.518, "c": 13.042}, "sites": [["Hg", "2a", 0, 0, 0], ["Cd", "2b", 0, 0, 0.5], ["Cd", "4d", 0, 0.5, 0.25], ["Te", "8i", 0.2494, 0.2494, 0.3747]], "relaxed_in": "r²SCAN+rVV10", "before_relaxation": {"source": "a calculated one from the Alexandria database", "space_group": "I-42m", "cell": {"a": 6.624, "c": 13.233}, "sites": [["Hg", "2a", 0, 0, 0], ["Cd", "2b", 0, 0, 0.5], ["Cd", "4d", 0, 0.5, 0.25], ["Te", "8i", 0.2491, 0.2491, 0.3745]]}}, "values": {"formation_energy_eV_per_atom": -0.424, "energy_above_hull_meV_per_atom": 3, "cohesive_energy_eV_per_atom": 2.27, "band_gap_eV": 0.74, "gap_is_direct": true, "least_direct_gap_eV": 0.74, "density_g_per_cm3": 6.28, "volume_Å3_per_atom": 34.63, "magnetic_order": "none", "formation_energy_with_spin_orbit_eV_per_atom": -0.423, "band_gap_with_spin_orbit_eV": 0.49, "least_direct_gap_with_spin_orbit_eV": 0.49, "dimensions_of_bonding": 3, "is_polar": false, "nearest_neighbours_Å": {"Cd–Te": 2.82, "Hg–Te": 2.83}, "neighbours": {"Hg": "4 Te at 2.83 Å [HgTe₄ tetrahedron]", "Cd1": "4 Te at 2.82 Å [CdTe₄ tetrahedron]", "Cd2": "4 Te at 2.82 Å [CdTe₄ tetrahedron]", "Te": "3 Cd at 2.82 Å and 1 Hg at 2.83 Å"}, "lowest_mixture_of_other_formulas": [{"formula": "CdTe", "space_group": "F-43m", "share_of_atoms": 0.75, "formation_energy_eV_per_atom": -0.517, "structure_is_from": "the Materials Project"}, {"formula": "HgTe", "space_group": "F-43m", "share_of_atoms": 0.25, "formation_energy_eV_per_atom": -0.161, "structure_is_from": "the Materials Project"}], "energy_above_that_mixture_meV_per_atom": 3}, "measured": ["Measured on Cd0.75Hg0.25Te (alloy, F-43m): optical gap 1.15 eV (film, electrodeposited as x = 0.72, annealed at 300 C with Hg loss, optical absorption).", "Measured on Cd0.75Hg0.25Te (alloy, F-43m): optical gap 1.03 eV (film, electrodeposited, annealed at 300 C, optical absorption)."], "notes_on_the_results": {"notes": ["Through its 4 Te, Hg shares corners with 12 Cd. Through its 4 Te, each Cd shares corners with 4 Hg and 8 Cd (Cd–Te–Cd 110°).", "Another structure of this formula, one from Alexandria in space group P-4m2, lies 1 meV per atom below the crystal, which counts as a tie, and has nearly the same volume.", "No moments survive from a start with parallel spins.", "The band gap is direct, at Γ."]}, "run_times": {"relaxation_and_ground_state": ["The learned potential PET-MAD, first guess at the structure, which DFT may not use (8 atoms): 9 s on 4 vCPUs (Intel Xeon).", "r²SCAN+rVV10 single point, 4 runs (8 atoms): from 8 s (32 k-points, spin-polarised) to 15 s (128 k-points) on 4 vCPUs, summing to 42 s.", "r²SCAN+rVV10 relaxation (8 atoms, 75 k-points, 5 steps): 43 s on 4 vCPUs (Intel Xeon Platinum 8488C).", "r²SCAN+rVV10 single point with band energies, 2 runs (8 atoms, 75 k-points): 9 s (bands at 3 k-points) and 18 s (bands at 61 k-points) on 4 vCPUs.", "r²SCAN+rVV10+SOC single point with band energies (8 atoms, 75 k-points, bands at 7 k-points): 36 s on 4 vCPUs (Intel Xeon 6975P-C).", "r²SCAN+rVV10+SOC single point with band energies (8 atoms, 75 k-points, with a search for the band edges over many further k-points): 3 s on one H100 GPU.", "Together these used 10 vCPU-minutes and 3 s of an H100."]}}